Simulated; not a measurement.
{"formula": "LaZnAlGe2", "space_group": "P3m1", "property": "relaxed structure and formation energy", "method": {"name": "r²SCAN", "program": "dft", "known_error": "On alloys and other crystals with few anions or none in our tests, it missed measured formation enthalpies by 0.05 eV per atom and volumes by 1.5% on average. Its competing phases and elements may have used any of our builds. Put on one zero, their energies agreed within 0.13 meV per atom in nine of ten, but about one magnetic run in fifty ended in another state."}, "notes": ["A learned potential took the relaxation's first steps, and DFT finished it. No distortion of lower symmetry was looked for, except any that an order of spins or orbitals brings, so the crystal may be unstable against one.", "The hull is built from a list of measured and predicted phases of these elements, in the same method. Most of those were relaxed by a learned potential and then loosely by DFT, which in a few left the potential's cell as it was.", "The states at the Fermi level are averaged over about 0.1 eV.", "A label such as Ge1 counts that element's sites, in the structure's order.", "The formation energy is relative to double hcp La, hcp Zn, fcc Al and diamond Ge.", "Our list of phases has no other structure of this formula, so none was compared."], "values": {"formation_energy_eV_per_atom": -0.558, "energy_above_hull_meV_per_atom": 0, "cohesive_energy_eV_per_atom": 3.91, "band_gap_eV": 0.0, "states_at_fermi_level_per_eV_per_atom": 0.1, "unenhanced_sommerfeld_coefficient_mJ_per_K2_per_mol_of_atoms": 0.24, "density_g_per_cm3": 5.61, "volume_Å3_per_atom": 22.27, "magnetic_order": "none", "dimensions_of_bonding": 3, "is_polar": true, "nearest_neighbours_Å": {"Zn–Ge": 2.53, "Al–Ge": 2.54, "La–Ge": 3.07}, "neighbours": {"La": "6 Ge (3 at 3.07 and 3 at 3.12 Å) and 3 Zn at 3.49 Å", "Zn": "4 Ge (3 at 2.53 and 1 at 2.72 Å), 3 Al at 3.11 Å and 3 La at 3.49 Å", "Al": "4 Ge (1 at 2.54 and 3 at 2.58 Å) and 3 Zn at 3.11 Å", "Ge1": "3 Al at 2.58 Å, 1 Zn at 2.72 Å and 3 La at 3.12 Å", "Ge2": "3 Zn at 2.53 Å, 1 Al at 2.54 Å and 3 La at 3.07 Å"}, "shortest_distances_of_other_pairs_Å": {"La–Al": 3.67}, "lowest_mixture_of_other_formulas": [{"formula": "LaAl2Ge2", "space_group": "P-3m1", "share_of_atoms": 0.5, "formation_energy_eV_per_atom": -0.549, "structure_is_from": "the Materials Project"}, {"formula": "La2Zn6Ge3", "space_group": "P-62m", "share_of_atoms": 0.2, "formation_energy_eV_per_atom": -0.513, "structure_is_from": "the Materials Project"}, {"formula": "La2Zn3Ge6", "space_group": "Cmcm", "share_of_atoms": 0.2, "formation_energy_eV_per_atom": -0.484, "structure_is_from": "the Materials Project"}, {"formula": "La3Zn4Ge4", "space_group": "Immm", "share_of_atoms": 0.1, "formation_energy_eV_per_atom": -0.694, "structure_is_from": "OQMD"}], "energy_above_that_mixture_meV_per_atom": -14}, "structure": {"cell": {"a": 4.25, "c": 7.118}, "sites": [["La", "1a", 0, 0, 0], ["Zn", "1b", "1/3", "2/3", 0.3482], ["Al", "1c", "2/3", "1/3", 0.6163], ["Ge", "1b", "1/3", "2/3", 0.7298], ["Ge", "1c", "2/3", "1/3", 0.2593]], "relaxed_in": "r²SCAN", "before_relaxation": {"source": "a guess, made by putting other elements into another crystal's structure, and relaxing or resizing it with learned potentials", "space_group": "P3m1", "cell": {"a": 4.269, "c": 7.064}, "sites": [["La", "1a", 0, 0, 0], ["Zn", "1b", "1/3", "2/3", 0.3483], ["Al", "1c", "2/3", "1/3", 0.6196], ["Ge", "1b", "1/3", "2/3", 0.7288], ["Ge", "1c", "2/3", "1/3", 0.262]]}}, "notes_on_the_results": {"notes": ["The relaxed crystal is itself among the listed phases, one built by analogy with a form of GdZnAlGe₂.", "No lower state came from starting with parallel spins.", "It has no gap, as the valence and conduction bands overlap, by at least 0.42 eV."]}, "run_times": {"relaxation_and_ground_state": ["The learned potential PET-MAD, first guess at the structure, which DFT may not use (5 atoms): 13 s on 4 vCPUs (AMD EPYC).", "r²SCAN single point, 5 runs (5 atoms): from 6 s (320 k-points, light settings) to 13 s (972 k-points) on 4 vCPUs (AMD EPYC), summing to 47 s.", "r²SCAN relaxation (5 atoms, 450 k-points, 5 steps): 20 s on 4 vCPUs (AMD EPYC).", "r²SCAN single point with band energies, 2 runs (5 atoms, 450 k-points): 9 s (bands at 21 k-points) and 24 s (bands at 238 k-points) on 4 vCPUs (AMD EPYC).", "r²SCAN single point with band energies (5 atoms, 450 k-points, bands at 823 k-points): 13 s on 16 vCPUs (AMD EPYC).", "Together these used 11 vCPU-minutes."]}}